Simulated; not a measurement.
{"formula": "C30H22Cl2CuN2O12", "space_group": "P-1", "property": "relaxed structure and formation energy", "method": {"name": "r²SCAN+rVV10", "program": "dft", "known_error": "On molecular and organic crystals with hydrogen in our tests, none with a Hubbard U, it put 14 formation energies 0.1 eV per atom below their measured enthalpies, and made volumes 5% too small, on average. Its competing phases and elements may have used any of our builds. Put on one zero, their energies agreed within 0.13 meV per atom in nine of ten, but about one magnetic run in fifty ended in another state."}, "notes": ["The hull is built from a list of measured and predicted phases of these elements, in the same method. Most of those were relaxed by a learned potential and then loosely by DFT, which in a few left the potential's cell as it was.", "In our tests the cohesive energies of 22 transition metals missed by 0.4 eV per atom on average, and a compound carries its elements' errors in proportion.", "The formation energy leaves out zero-point energy, which matters with so much hydrogen, and in our tests those of compounds rich in N–H bonds lay 0.06 to 0.19 eV per atom below their measured enthalpies.", "The cohesive energy is relative to free atoms, and not to free molecules.", "An organic compound can lie far above the hull and still keep, since its bonds change only over high barriers.", "The groups are judged by their atoms' distances, and leave out bonds to metals.", "A label such as H1 counts that element's sites, in the structure's order.", "The formation energy is relative to N₂ molecules, H₂ molecules, fcc Cu, graphite, O₂ molecules and Cl₂ molecules.", "Our list of phases has no other structure of this formula, so none was compared.", "r²SCAN binds monovalent Cu in oxides too weakly against divalent Cu and the metal, by about 0.1 eV for each Cu atom in our test against measurement. So it makes Cu₂O unstable against CuO and Cu, though the real one is stable.", "Without a U, the gap in r²SCAN+rVV10 of a compound with moments on an open d shell can be several times too narrow.", "r²SCAN+rVV10 can choose the wrong magnetic order, or give one to a crystal that really has none."], "caution": "Some of these results are doubtful; see the notes after them.", "structure": {"cell": {"a": 5.407, "b": 11.323, "c": 11.721, "alpha": 103.43, "beta": 101.2, "gamma": 96.87}, "sites": [["N", "2i", 0.2514, 0.1554, 0.0728], ["H", "2i", 0.0804, 0.2308, 0.7001], ["H", "2i", 0.1053, 0.6232, 0.563], ["H", "2i", 0.2096, 0.5725, 0.2109], ["H", "2i", 0.1696, 0.2145, 0.0287], ["H", "2i", 0.1965, 0.4962, 0.9432], ["H", "2i", 0.2524, 0.5109, 0.4035], ["H", "2i", 0.2892, 0.9118, 0.4432], ["H", "2i", 0.2947, 0.9727, 0.663], ["H", "2i", 0.4254, 0.149, 0.0515], ["H", "2i", 0.4336, 0.3263, 0.6264], ["H", "2i", 0.4491, 0.3701, 0.0881], ["Cu", "1a", 0, 0, 0], ["C", "2i", 0.0531, 0.5139, 0.2267], ["C", "2i", 0.0607, 0.1461, 0.359], ["C", "2i", 0.0765, 0.4793, 0.3342], ["C", "2i", 0.0692, 0.1159, 0.2341], ["C", "2i", 0.0735, 0.2089, 0.6043], ["C", "2i", 0.1243, 0.596, 0.6465], ["C", "2i", 0.1351, 0.8729, 0.4774], ["C", "2i", 0.14, 0.9062, 0.5987], ["C", "2i", 0.1746, 0.5255, 0.8608], ["C", "2i", 0.2611, 0.2323, 0.441], ["C", "2i", 0.2627, 0.1881, 0.1996], ["C", "2i", 0.2729, 0.262, 0.5642], ["C", "2i", 0.351, 0.64, 0.7362], ["C", "2i", 0.3753, 0.6022, 0.8429], ["C", "2i", 0.4434, 0.2772, 0.2845], ["O", "2i", 0.0475, 0.728, 0.093], ["O", "2i", 0.0883, 0.9705, 0.8435], ["O", "2i", 0.3279, 0.8743, 0.0428], ["O", "2i", 0.3427, 0.8817, 0.2477], ["O", "2i", 0.4483, 0.2939, 0.4029], ["O", "2i", 0.4912, 0.7196, 0.1267], ["Cl", "2i", 0.3043, 0.8002, 0.129]], "relaxed_in": "r²SCAN+rVV10", "before_relaxation": {"source": "a measured one from the Crystallography Open Database", "space_group": "P-1", "cell": {"a": 5.496, "b": 11.691, "c": 11.744, "alpha": 103.14, "beta": 101.4, "gamma": 98.33}, "sites": [["N", "2i", 0.2586, 0.1506, 0.072], ["H", "2i", 0.0801, 0.2309, 0.6855], ["H", "2i", 0.106, 0.6236, 0.5778], ["H", "2i", 0.1753, 0.5679, 0.2144], ["H", "2i", 0.191, 0.201, 0.038], ["H", "2i", 0.2096, 0.4944, 0.9287], ["H", "2i", 0.2254, 0.5036, 0.39], ["H", "2i", 0.2632, 0.9068, 0.4505], ["H", "2i", 0.2685, 0.9658, 0.653], ["H", "2i", 0.393, 0.141, 0.062], ["H", "2i", 0.4088, 0.3222, 0.6163], ["H", "2i", 0.4596, 0.376, 0.0998], ["Cu", "1a", 0, 0, 0], ["C", "2i", 0.0397, 0.5158, 0.2272], ["C", "2i", 0.0638, 0.1471, 0.3581], ["C", "2i", 0.0693, 0.4773, 0.331], ["C", "2i", 0.0725, 0.1154, 0.2336], ["C", "2i", 0.0757, 0.2109, 0.6019], ["C", "2i", 0.1264, 0.5992, 0.6504], ["C", "2i", 0.1272, 0.8728, 0.4791], ["C", "2i", 0.1327, 0.9065, 0.599], ["C", "2i", 0.1879, 0.5219, 0.8579], ["C", "2i", 0.2581, 0.2335, 0.4387], ["C", "2i", 0.2668, 0.1867, 0.1992], ["C", "2i", 0.2704, 0.2651, 0.5616], ["C", "2i", 0.3543, 0.6406, 0.738], ["C", "2i", 0.3842, 0.5991, 0.8412], ["C", "2i", 0.4412, 0.2761, 0.2822], ["O", "2i", 0.048, 0.7331, 0.0922], ["O", "2i", 0.0829, 0.9698, 0.8431], ["O", "2i", 0.318, 0.8788, 0.0437], ["O", "2i", 0.3383, 0.8827, 0.2457], ["O", "2i", 0.4445, 0.2965, 0.4011], ["O", "2i", 0.486, 0.733, 0.1246], ["Cl", "2i", 0.2994, 0.8056, 0.1279]]}}, "values": {"formation_energy_eV_per_atom": -0.136, "energy_above_hull_meV_per_atom": 462, "cohesive_energy_eV_per_atom": 4.97, "band_gap_eV": 2.0, "gap_is_direct": false, "least_direct_gap_eV": 2.08, "density_g_per_cm3": 1.81, "volume_Å3_per_atom": 9.77, "magnetic_order": "ferromagnetic", "kind_of_order_is_decided_in_this_method": false, "net_moment_μB_per_formula_unit": 1.0, "covalent_groups_of_non_metals_per_formula_unit": {"C15H11NO2": 2, "ClO4": 2}, "dimensions_of_bonding": 0, "is_polar": false, "nearest_neighbours_Å": {"N–H": 1.02, "H–C": 1.08, "C–O": 1.26, "C–C": 1.37, "O–Cl": 1.44, "Cu–O": 1.95}, "neighbours": {"N": "2 H at 1.02 and 1.03 Å (107° apart), 1 C at 1.43 Å and 1 Cu at 1.99 Å (C–N–Cu 107°)", "H1, H2, H3, H5, H6, H7, H8, H10 and H11": "1 C at 1.08 Å", "H4 and H9": "1 N at 1.02 to 1.03 Å, facing 1 O at 1.90 to 1.95 Å (N–H···O 160°)", "Cu": "4 O (2 at 1.95 and 2 at 2.45 Å) and 2 N at 1.99 Å [CuO₄N₂ octahedron, uneven bonds, angles 83 to 97°]", "C1, C3, C5, C6, C7, C8, C9, C12 and C14": "1 H at 1.08 Å and 2 C at 1.38 to 1.40 Å (C–C–C 118 to 121°)", "C2 and C13": "3 C at 1.40 to 1.46 Å", "C4, C10 and C15": "1 O at 1.26 to 1.36 Å and 2 C at 1.37 to 1.46 Å", "C11": "2 C at 1.37 and 1.43 Å and 1 N at 1.43 Å", "O1, O4 and O6": "1 Cl at 1.44 to 1.45 Å", "O2": "1 C at 1.26 Å and 1 Cu at 1.95 Å (C–O–Cu 112°)", "O3": "1 Cl at 1.47 Å and 1 Cu at 2.45 Å (Cl–O–Cu 119°)", "O5": "2 C at 1.35 and 1.36 Å (121° apart)", "Cl": "4 O (2 at 1.44, 1 at 1.45 and 1 at 1.47 Å)"}, "shortest_distances_of_other_pairs_Å": {"Cu–C": 2.68}, "lowest_mixture_of_other_formulas": [{"formula": "C", "share_of_atoms": 0.399}, {"formula": "H2O", "space_group": "R-3", "share_of_atoms": 0.304, "formation_energy_eV_per_atom": -1.067, "structure_is_from": "the Materials Project"}, {"formula": "NH4Cl", "space_group": "P-43m", "share_of_atoms": 0.174, "formation_energy_eV_per_atom": -0.706, "structure_is_from": "the Materials Project"}, {"formula": "CO2", "space_group": "Pa-3", "share_of_atoms": 0.109, "formation_energy_eV_per_atom": -1.384, "structure_is_from": "the Materials Project"}, {"formula": "Cu", "share_of_atoms": 0.015}], "energy_above_that_mixture_meV_per_atom": 462}, "measured": ["Measured at 193 K: a = 5.496 Å, b = 11.691 Å, c = 11.744 Å, α = 103.14°, β = 101.40° and γ = 98.33° (Rybarczyk-Pirek et al., Acta Crystallographica C, 2007; COD 2016132). The relaxed volume is 4.5% smaller. In the measured cell, the relaxed fractional coordinates put every atom but H within 0.17 Å of its measured place, and every H within 0.26 Å. A measured place of H is often rough, above all where it was found with X-rays, which hardly see H and put it too near the atom that it is bonded to."], "notes_on_the_results": {"notes": ["DFT reaches this structure both by itself and after a learned potential has taken the relaxation's first steps. No distortion of lower symmetry was looked for, except any that an order of spins or orbitals brings, so the crystal may be unstable against one.", "The lowest orders that were compared lie within 1 meV per magnetic atom of each other, so in this method the crystal would order only below about 10 K, if at all, unless other pairs of spins couple more strongly.", "Through its 2 N and 4 O, Cu shares corners with 2 Cl. Through its 4 O, Cl shares a corner with 1 Cu. That count leaves out C.", "The strongest bonds, judged by their lengths, form separate CuC₃₀O₁₂N₂H₂₂Cl₂ groups, and the shortest contact between those is H–O at 1.90 Å. Between atoms other than H it is N–O at 2.88 Å.", "The magnetic order is undecided, since the lowest states are too close to rank with confidence.", "The band gap runs from the top of the valence bands at the zone-boundary point k = (0, 0.5, 0) in the majority spin to the bottom of the conduction bands at the zone-boundary point k = (0.5, 0, −0.5) in the other. The least direct gap within one spin lies at the zone-boundary point k = (0, 0, 0.5). Here k is in the reciprocal axes of the conventional cell."]}, "run_times": {"relaxation_and_ground_state": ["The learned potential PET-MAD, first guess at the structure, which DFT may not use (69 atoms): 75 s on 4 vCPUs (AMD EPYC).", "r²SCAN+rVV10 single point, 14 runs: from 6 s (69 atoms, 12 k-points, light settings) to 53 s (138 atoms, 8 k-points, spin-polarised, light settings) on 16 vCPUs, summing to 4.8 min.", "r²SCAN+rVV10 relaxation, 6 runs (spin-polarised): from 39 s (69 atoms, 16 k-points, 2 steps) to 3.3 min (69 atoms, 16 k-points, 17 steps) on 16 vCPUs, summing to 8.6 min.", "r²SCAN+rVV10 single point with band energies, 2 runs (69 atoms, 72 k-points, bands at 88 k-points, spin-polarised): 70 to 71 s each on 16 vCPUs (AMD EPYC).", "Together these used 4.3 vCPU-hours."]}}